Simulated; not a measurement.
{"formula": "Hf2N2S", "space_group": "P-3m1", "property": "surface energy and band edges", "of": {"face": "(1 0 -1 0)", "termination": "half a plane of S, with HfN at 1.03 Å beneath it as cut"}, "method": {"name": "r²SCAN on a slab, with HSE06 for the band edges that are marked so", "program": "dft", "known_error": "In our tests on ten faces, ionisation energies were on average 0.4 eV off in HSE06 and 0.8 in r²SCAN, and up to 1.1 and 1.7 too low (MgO), and seven faces' affinities 0.3 and 0.4 eV off on average, and up to 0.9 and 1.2; the surface energy is untested."}, "notes": ["The cut leaves half of one plane on each side, and a face that ends in a whole plane can have very different values.", "The cut breaks 13.1 Hf–S (2.81 Å) and 8.7 Hf–N (2.11 Å) bonds per nm², for the two new faces together.", "The slab is bare and stoichiometric. A learned potential (PET-OMat) chose its cut and starting positions, from which r²SCAN relaxed it, with its middle held. A reconstruction may have been missed.", "The values leave out spin–orbit coupling.", "The remaining notes are on the crystal's structure and ground state.", "A real form can lie above another if it is made at high pressure or temperature. DFT can also misrank two forms, as r²SCAN puts rutile above anatase, and hcp Co above bcc.", "The gap in r²SCAN is typically 20 to 30% too narrow, by our tests."], "caution": "Some of these results are doubtful; see the notes after them.", "values": {"surface_energy_J_per_m2": 1.57, "ionisation_energy_eV": 5.8, "electron_affinity_eV": 4.6, "ionisation_energy_hse06_eV": 6.17, "electron_affinity_hse06_eV": 4.41, "gap_at_face_eV": 1.2, "tensile_surface_stress_averaged_over_directions_N_per_m": 0.4, "outer_atoms_move_out_from_slab_middle_A": {"S": 0.46}}, "structure": {"cell": {"a": 3.579, "c": 6.418}, "sites": [["Hf", "2d", "1/3", "2/3", 0.2966], ["N", "2d", "1/3", "2/3", 0.6342], ["S", "1a", 0, 0, 0]], "relaxed_in": "r²SCAN", "starting_structure": "a calculated one from the Materials Project", "slab": {"atoms": 70, "thickness_A": 21.7, "surface_cell": {"a": 7.16, "b": 7.35, "gamma": 60.9}}}, "ground_state": {"method": "r²SCAN", "program": "dft", "energy_above_hull_meV_per_atom": 15, "magnetic_order": "none"}, "notes_on_the_results": {"notes": ["Relaxing moves S atoms by up to 1.1 Å, so the values are of a face that has rearranged, and may no longer end as it was cut.", "The remaining notes are on the crystal's structure and ground state.", "The crystal lies 15 meV per atom above another structure of this formula, one built by analogy with a form of Zr₂N₂S, in space group P6_3/mmc."]}, "run_times": {"this_property": ["The learned potential PET-OMat, first guess at the structure, which DFT may not use (5 atoms): 9 s on 4 vCPUs (AMD EPYC).", "The learned potential PET-OMat, screening and relaxations of candidate slabs, 3 runs (at most 128 atoms): from 32 s (1 face) to 3.3 min (13 faces) on 16 vCPUs (AMD EPYC), summing to 4.6 min.", "r²SCAN relaxation in a fixed cell, 6 runs (cell with vacuum): from 13 s (20 atoms, 15 k-points, 6 steps) to 47 s (70 atoms, 9 k-points, 5 steps) on 16 vCPUs (AMD EPYC), summing to 2.8 min.", "r²SCAN single point, 7 runs: from 9 s (5 atoms, 162 k-points) to 45 s (30 atoms, 18 k-points, cell with vacuum) on 4 vCPUs (AMD EPYC), summing to 2.5 min.", "r²SCAN single point, 5 runs (cell with vacuum): from 15 s (30 atoms, 24 k-points) to 40 s (70 atoms, 9 k-points) on 16 vCPUs (AMD EPYC), summing to 2.0 min.", "r²SCAN single point with band energies, 3 runs (cell with vacuum): from 31 s (30 atoms, 24 k-points, bands at 28 k-points) to 81 s (70 atoms, 9 k-points, bands at 20 k-points) on 16 vCPUs (AMD EPYC), summing to 2.7 min.", "r²SCAN single point with band energies, 2 runs (5 atoms, bands at 1 k-point): 5 s (243 k-points) and 5 s (144 k-points) on 4 vCPUs (AMD EPYC).", "HSE06 single point (5 atoms, 243 k-points): 12 s on 16 vCPUs (AMD EPYC).", "HSE06 single point, 3 runs (cell with vacuum): from 2.3 min (20 atoms, 8 k-points) to 20 min (50 atoms, 4 k-points) on 16 vCPUs (AMD EPYC), summing to 29 min.", "Together these used 11 vCPU-hours.", "These runs were for 3 cuts of its faces together."]}}